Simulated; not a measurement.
{"formula": "U2NpN6", "space_group": "C2/m", "property": "magnetic ground state among collinear orders", "method": {"name": "r²SCAN", "program": "dft", "known_error": "On compounds of Ce, Yb and the actinides in our tests, it told rightly whether a magnet has a net moment or is an antiferromagnet in 29 of 41, and gave moments to 30 of 43 that have no magnetic order."}, "notes": ["The moments are spins alone, and a site's is that within a sphere whose radius is about 0.4 of its atom's shortest bond.", "A label such as N3 counts that element's sites, in the structure's order.", "The values with spin–orbit coupling rest on a further run, with no atom moved and the spins started along c. All the others leave it out. A small change in an actinide's spin doesn't show that the coupling matters little.", "A partly filled 5f shell has several states in r²SCAN, and a calculation can end in one that is up to 0.1 eV per atom above the lowest, with another gap and another ranking of the magnetic orders. An order of the 5f electrons can distort a crystal far more here than it really does: in our tests it strained a cubic one by 3.5%. In our tests against measurement, r²SCAN bound U₂N₃ too strongly, by 0.12 to 0.15 eV per atom, though it had UN's formation energy right.", "The moments on neptunium are the spins alone, without the orbital moment, which opposes the spin and is usually as large or larger. The real moments on neptunium, and their order, may be quite different, or they may vanish.", "r²SCAN puts the filled 5f levels of neptunium too high and the empty ones too low, so the real gap may be much wider than r²SCAN's.", "The ground state's two gaps alone don't show whether spin–orbit coupling has inverted the bands."], "caution": "Some of these results are doubtful; see the notes after them.", "structure": {"cell": {"a": 12.169, "b": 3.73, "c": 5.275, "beta": 113.74}, "sites": [["U", "4i", 0.3341, 0, 0.3379], ["Np", "2a", 0, 0, 0], ["N", "4i", 0.1612, 0, 0.9378], ["N", "4i", 0.1728, 0, 0.4506], ["N", "4i", 0.4922, 0, 0.7422]], "relaxed_in": "r²SCAN", "starting_structure": "a calculated one from the Alexandria database"}, "values": {"magnetic_order": "ferromagnetic", "kind_of_order_is_decided_in_this_method": true, "net_moment_μB_per_formula_unit": 1.0, "magnetisation_T": 0.11, "site_moments_μB": {"U": 0.05, "Np": 1.07, "N3": -0.08, "N1": -0.07, "N2": -0.04}, "with_spin_orbit": {"sizes_of_spin_moments_μB": {"Np": 0.92}, "net_spin_moment_μB_per_formula_unit": 0.9}, "without_it_on_the_same_k_points": {"sizes_of_spin_moments_μB": {"Np": 1.07}, "net_spin_moment_μB_per_formula_unit": 1.0}, "list_of_orders_from_another_structure_or_filling": [{"order": "parallel spins", "energy_meV_per_magnetic_atom": 0}, {"order": "spins opposed in none of the Np–Np pairs at 3.71 Å, none at 5.26 Å and 2/3 at 6.43 Å", "energy_meV_per_magnetic_atom": 14.1}, {"order": "spins opposed in none of the Np–Np pairs at 3.71 Å, half at 5.26 Å and 1/3 at 6.43 Å", "energy_meV_per_magnetic_atom": 14.8}, {"order": "spins opposed in none of the Np–Np pairs at 3.71 Å, all at 5.26 Å and 2/3 at 6.43 Å", "energy_meV_per_magnetic_atom": 15.1}, {"order": "spins opposed in all of the Np–Np pairs at 3.71 Å, none at 5.26 Å and 2/3 at 6.43 Å", "energy_meV_per_magnetic_atom": 61}]}, "ground_state": {"method": "r²SCAN", "program": "dft", "energy_above_hull_meV_per_atom": 59}, "notes_on_the_results": {"notes": ["By their coarse meshes of k-points, the list's energies can be several meV off.", "The runs in the list of orders had another structure, spin state or filling of the orbitals than the ground state, so their energies don't measure the coupling of its spins.", "The crystal's relaxation began in space group Immm with 9 atoms in the primitive cell, and didn't keep that symmetry.", "This is the lowest state found from nine collinear starts. The list's distances and energies, per Np, are from rougher runs with fewer k-points, on the structure to which parallel spins first relaxed. With the two compared states relaxed and with the full k-points, the best other state (spins opposed in none of the pairs at 3.71 Å, half at 5.26 Å and 1/3 at 6.43 Å) lies 3.4 meV per Np higher. The best other state turns over less often than the simplest orders do, as with two layers up and two down, or unevenly, as with one spin in four. Against parallel spins, the lowest of the simplest lies at +15.1 meV per Np in the rougher runs. The list leaves out further states, from +47 up.", "Parallel spins gain 83 meV per Np by a distortion that changes the crystal's symmetry, to which an opposed order led, and the comparison allows for that. Much of that gain may come from another filling of the f orbitals, and not from the atoms' moves."]}}